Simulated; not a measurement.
{"formula": "Fe2AlGe", "space_group": "Pm-3m", "property": "relaxed structure and formation energy", "method": {"name": "r²SCAN", "program": "dft", "known_error": "On magnetic metals in our tests, it missed measured formation enthalpies by 0.08 eV per atom and volumes by 2% on average. Its competing phases and elements may have used any of our builds. Put on one zero, their energies agreed within 0.13 meV per atom in nine of ten, but about one magnetic run in fifty ended in another state."}, "notes": ["A learned potential took the relaxation's first steps, and DFT finished it. No distortion of lower symmetry was looked for, except any that an order of spins or orbitals brings, so the crystal may be unstable against one.", "The hull is built from a list of measured and predicted phases of these elements, in the same method. Most of those were relaxed by a learned potential and then loosely by DFT, which in a few left the potential's cell as it was.", "In our tests the cohesive energies of 22 transition metals missed by 0.4 eV per atom on average, and a compound carries its elements' errors in proportion.", "The states at the Fermi level are averaged over about 0.1 eV.", "A label such as Al1 counts that element's sites, in the structure's order.", "The formation energy is relative to ferromagnetic bcc Fe, fcc Al and diamond Ge.", "r²SCAN puts the magnetic metals Cr, Fe and Co too low in energy beside many of their compounds, so one that has been made can seem unstable, most of all where that element is among its competing phases. In our tests, the formation energies of CoSb, Co₂P, Zr₂Co, HfCo₂, FeGe, FeSi and Cr₃Si lay about 0.1 to 0.2 eV per atom above measured ones, but those of Pt's alloys with Cr or Fe (CrPt₃, FePt, FePt₃ and Fe₃Pt) lay about as far below.", "r²SCAN can give a metal moments that are too large, or that the real one lacks, and can choose the wrong order."], "caution": "Some of these results are doubtful; see the notes after them.", "structure": {"cell": {"a": 5.768}, "sites": [["Fe", "8g", 0.256, 0.256, 0.256], ["Al", "1a", 0, 0, 0], ["Al", "3d", 0.5, 0, 0], ["Ge", "1b", 0.5, 0.5, 0.5], ["Ge", "3c", 0, 0.5, 0.5]], "relaxed_in": "r²SCAN", "before_relaxation": {"source": "a calculated one from the Open Quantum Materials Database", "space_group": "Pm-3m", "cell": {"a": 5.735}, "sites": [["Fe", "8g", 0.2547, 0.2547, 0.2547], ["Al", "1a", 0, 0, 0], ["Al", "3d", 0.5, 0, 0], ["Ge", "1b", 0.5, 0.5, 0.5], ["Ge", "3c", 0, 0.5, 0.5]]}}, "values": {"formation_energy_eV_per_atom": 0.025, "energy_above_hull_meV_per_atom": 195, "cohesive_energy_eV_per_atom": 4.18, "band_gap_eV": 0.0, "states_at_fermi_level_per_eV_per_atom": 0.38, "unenhanced_sommerfeld_coefficient_mJ_per_K2_per_mol_of_atoms": 0.89, "density_g_per_cm3": 7.31, "volume_Å3_per_atom": 12.0, "magnetic_order": "ferrimagnetic", "kind_of_order_is_decided_in_this_method": false, "net_moment_μB_per_formula_unit": 0.84, "dimensions_of_bonding": 3, "is_polar": false, "nearest_neighbours_Å": {"Fe–Ge": 2.44, "Fe–Al": 2.52}, "neighbours": {"Fe": "4 Ge (1 at 2.44 and 3 at 2.48 Å), 4 Al (3 at 2.52 and 1 at 2.56 Å) and 6 Fe (3 at 2.81 and 3 at 2.95 Å)", "Al1": "8 Fe at 2.56 Å and 6 Al at 2.88 Å", "Al2": "8 Fe at 2.52 Å, 2 Al at 2.88 Å and 4 Ge at 2.88 Å", "Ge1": "8 Fe at 2.44 Å and 6 Ge at 2.88 Å", "Ge2": "8 Fe at 2.48 Å, 4 Al at 2.88 Å and 2 Ge at 2.88 Å"}, "lowest_mixture_of_other_formulas": [{"formula": "Fe2Al", "space_group": "P-3m1", "share_of_atoms": 0.75, "formation_energy_eV_per_atom": -0.227, "structure_is_from": "Alexandria"}, {"formula": "Ge", "share_of_atoms": 0.25}], "energy_above_that_mixture_meV_per_atom": 195}, "notes_on_the_results": {"notes": ["Another structure of this formula, one from the Materials Project in space group Fm-3m, lies 3 meV per atom above the crystal, which counts as a tie, and its volume is about 3% smaller.", "The magnetic order is undecided, since the lowest states are too close to rank with confidence.", "In its magnetic order, a distortion strains the crystal by up to 0.2% and shifts atoms by up to 0.08 Å, which is averaged out in the structure that is given."]}, "run_times": {"relaxation_and_ground_state": ["The learned potential PET-OMat, first guess at the structure, which DFT may not use (16 atoms): 10 s on 4 vCPUs (AMD EPYC).", "r²SCAN single point, 10 runs (16 atoms): from 9 s (256 k-points, light settings) to 71 s (256 k-points, spin-polarised, light settings) on 4 vCPUs (AMD EPYC), summing to 4.0 min.", "r²SCAN single point, 46 runs (spin-polarised): from 8 s (32 atoms, 128 k-points, light settings) to 46 s (16 atoms, 256 k-points, light settings) on 16 vCPUs (AMD EPYC), summing to 17 min.", "r²SCAN relaxation, 7 runs (16 atoms, 256 k-points, spin-polarised): from 12 s (5 steps) to 63 s (9 steps) on 16 vCPUs (AMD EPYC), summing to 3.6 min.", "r²SCAN single point, 2 runs (16 atoms, spin-polarised): 35 s (256 k-points, light settings) and 5.2 min (54 k-points) on 4 vCPUs (AMD EPYC).", "r²SCAN single point (16 atoms, 256 k-points, spin-polarised, light settings): 78 s on 16 vCPUs (AMD EPYC).", "r²SCAN single point with band energies (16 atoms, 500 k-points, bands at 125 k-points, spin-polarised): 55 s on 16 vCPUs (AMD EPYC).", "Together these used 6.7 vCPU-hours."]}}